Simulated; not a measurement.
{"formula": "HgCd2F6", "space_group": "P4_2/mnm", "property": "band gap", "method": {"name": "HSE06, without phonons or spin–orbit coupling, but for the values that name the coupling", "program": "dft", "known_error": "In our tests on 31 oxides and halides of Zn, Cd, Ga, In, Ge, Sn or Sb, HSE06's gap was nearly always narrower than the measured one, by 0.55 eV on average."}, "notes": ["The change that spin–orbit coupling makes to the gap is from HSE06 made self-consistent with it.", "Coordinates of k are in the reciprocal axes of the conventional cell."], "values": {"band_gap_eV": 3.77, "gap_type": "direct", "valence_top_at": "Γ", "conduction_bottom_at": "Γ", "least_direct_gap_eV": 3.77, "band_gap_with_spin_orbit_eV": 3.67, "least_direct_gap_with_spin_orbit_eV": 3.67}, "structure": {"cell": {"a": 5.136, "c": 10.729}, "sites": [["Hg", "2a", 0, 0, 0], ["Cd", "4e", 0, 0, 0.3332], ["F", "4f", 0.3122, 0.3122, 0], ["F", "8j", 0.3045, 0.3045, 0.3282]], "relaxed_in": "r²SCAN", "starting_structure": "a calculated one from the Alexandria database"}, "ground_state": {"method": "r²SCAN", "program": "dft", "energy_above_hull_meV_per_atom": 51, "band_gap_eV": 2.41, "band_gap_with_spin_orbit_eV": 2.3, "magnetic_order": "none"}, "notes_on_the_results": {"notes": ["The valence bands are as high at a point near k = (0.4, 0, 0), to within 0.01 eV."]}, "run_times": {"this_property": ["HSE06 single point with band energies, 2 runs (18 atoms): 15 s (16 k-points, bands at 1 k-point) and 42 s (75 k-points, bands at 6 k-points) on 16 vCPUs (Intel Xeon).", "HSE06+SOC single point with band energies (18 atoms, 16 k-points, bands at 1 k-point): 65 s on 32 vCPUs (Intel Xeon).", "Together these used 50 vCPU-minutes."]}}